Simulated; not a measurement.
{"formula": "Cs3AsO4", "space_group": "Pnma", "property": "lattice thermal conductivity", "of": {"temperature_K": 600}, "method": {"name": "the phonons' Boltzmann equation with three-phonon, four-phonon and isotope scattering, and wave-like tunnelling between branches, on forces from r²SCAN", "program": "The DFT code, phono3py 4.13 and FourPhonon 1.3, with our own scripts for the force constants", "known_error": "In our tests near 300 K, some in PBEsol, crystals that were too anharmonic for this method or had imaginary modes came out at 0.3 to 4 times the measured value."}, "notes": ["An element's sites are numbered in the order in which the structure lists them.", "Wavevectors q are in the reciprocal axes of the conventional cell.", "The remaining notes are on the crystal's structure and ground state.", "The gap in r²SCAN is typically 20 to 30% too narrow, by our tests."], "caution": "Some of these results are doubtful; see the notes after them.", "structure": {"cell": {"a": 12.536, "b": 9.062, "c": 6.63}, "sites": [["Cs", "4c", 0.0755, 0.25, 0.1423], ["Cs", "8d", 0.1451, 0.0071, 0.6882], ["As", "4c", 0.3871, 0.25, 0.7738], ["O", "4c", 0.2713, 0.25, 0.909], ["O", "4c", 0.4909, 0.25, 0.9404], ["O", "8d", 0.1069, 0.5953, 0.1291]], "relaxed_in": "r²SCAN", "starting_structure": "a measured one from the Crystallography Open Database"}, "values": {"conductivity_W_per_m_K": null}, "ground_state": {"method": "r²SCAN", "program": "dft", "energy_above_hull_meV_per_atom": 0, "magnetic_order": "none"}, "notes_on_the_results": {"notes": ["The conductivity isn't settled, since at 600 K the calculated widths of its phonons are on average 42.8% of their frequencies, counting none as over 100%, and we trust this perturbation theory only up to 8%. Without four-phonon scattering, whose calculated rates are unsure once they are so high, the mean width would be 11.7%. The fitted force constants give no imaginary phonon.", "The solution itself came to 0.43 W/(m K), as a mean over directions. That and the figures below may be far off, and count as no values. In our tests, crystals that were too anharmonic mostly came out at 0.4 to 0.9 times their measured conductivities, but CuI at 4 times. The force constants were fitted to the forces in 46 randomly displaced supercells, with Born charges found by perturbation theory with r²SCAN.", "By direction, the solution came to 0.43 W/(m K) along a, 0.44 along b and 0.42 along c.", "The heat capacity is 1.66 MJ/(m³ K). In displacements as large as classical thermal motion's, the cubic forces are 29% of the harmonic ones. The strongest bonds set that figure, which says little of a loosely held atom. Over all the modes, most of which carry little heat, the phonons' widths are on average 42.8% of their frequencies, and would be 11.7% without four-phonon scattering. Four-phonon collisions make 42% of the scattering of those that carry the heat.", "Half of the heat is carried by phonons below 23 cm⁻¹, and nine tenths below 308, in a spectrum that reaches 814 and whose widest gap runs from 406 to 760. Half is carried by free paths of over 3.5 nm, in modes that hold 0.37% of the heat capacity. Half is carried by phonons that are faster than 1.6 km/s, and half by those that live longer than 1.9 ps. These medians follow whichever modes still carry the heat, so more scattering can raise them.", "By frequency, in steps of 50 cm⁻¹ from zero, the shares of the heat are 79, 7, 2, 0, 0, 0, 4 and 5%, with 2% above 400. By branch, counted from the lowest at each wavevector, the first 6 carry 24, 23, 21, 1, 3 and 1%, and the other 90 together 26%.", "These are the 8 modes with the largest shares of the heat on this mesh of 175 wavevectors, each with its number of equivalent wavevectors, its frequency, speed and lifetime, and their joint share: branch 3 at q = (1/5, 0, 0), ×2, 17 cm⁻¹, 3.1 km/s, 8.0 ps, 7.2%; branch 2 at q = (0, 0, 1/7), ×2, 12 cm⁻¹, 1.7 km/s, 14 ps, 5.8%; branch 1 at q = (1/5, 0, 0), ×2, 9 cm⁻¹, 1.7 km/s, 20 ps, 5.5%; branch 3 at q = (1/5, 0, 1/7), ×4, 28 cm⁻¹, 3.0 km/s, 2.5 ps, 5.2%; branch 2 at q = (1/5, 1/5, 1/7), ×8, 19 cm⁻¹, 1.6 km/s, 2.4 ps, 2.5%; branch 3 at q = (0, 0, 1/7), ×2, 22 cm⁻¹, 2.9 km/s, 1.8 ps, 2.3%; branch 3 at q = (1/5, 1/5, 0), ×4, 28 cm⁻¹, 2.8 km/s, 1.2 ps, 2.3%; branch 1 at q = (1/5, 0, 1/7), ×4, 14 cm⁻¹, 1.5 km/s, 4.5 ps, 2.2%. The modes nearest Γ also stand for the longer waves that the mesh misses, so their shares, and those of the lowest frequencies, depend on the mesh. The four-phonon rates are sampled at random, so the lifetime and share of a mode that is scattered mostly that way can be far off.", "It would be 24% higher without four-phonon scattering, the same with one isotope of each element, and the same by relaxation times. Tunnelling between modes gives 80% of it, or 0.34 W/(m K), which is left out of the shares of the heat above. Our own correction for the longest sound waves, which phono3py's mesh samples poorly, gives 4% of the conductivity. In grains of 100 nm, whose walls scatter every phonon, it is 0.42 W/(m K), or 98% as much. That includes 0.34 W/(m K) of tunnelling, which was calculated again with the walls' scattering added to the modes' widths. Of the heat in those grains, tunnelling aside, half is carried below 24 cm⁻¹ and nine tenths below 311, and the lowest three branches carry 65%. With tunnelling, the conductivity within such a grain is 0.42 W/(m K) along a, 0.44 along b and 0.41 along c. Tunnelling isn't calculated again for the mean values without four-phonon scattering and with one isotope of each element, but is held at 0.34 W/(m K).", "By the fitted force constants, the lowest optical mode at Γ is 29 cm⁻¹, with 94% of its kinetic energy on Cs (52% on Cs2 and 42% on Cs1); and the lowest mode of the waves that double the cell, at q = (1/2, 0, 0), is 22 cm⁻¹, moving the atoms mostly along c, with 76% of its kinetic energy on Cs (50% on Cs2 and 26% on Cs1), 13% on As and 11% on O. Under 40 cm⁻¹ the fit can be off by tens of cm⁻¹, and can hide a weak instability. A mode can be low because its atoms are heavy, so these shares needn't show which atom is held most loosely.", "At 600 K its phonons are strongly damped. Heat then also shifts their frequencies, which is left out, and can change the value by a third or more.", "A separate calculation of its harmonic spectrum, by frozen waves, found no imaginary mode at its own wavevectors."]}, "run_times": {"this_property": ["Drawing of randomly displaced supercells: 2 s on 4 vCPUs (AMD EPYC).", "r²SCAN single point, 50 runs: from 9 s (96 atoms, 2 k-points) to 55 s (160 atoms, 4 k-points) on 16 vCPUs (AMD EPYC), summing to 19 min.", "r²SCAN DFPT permittivity and Born charges with their ground state (32 atoms, 12 k-points, further k-points of its own for the field's response): 32 s on 16 vCPUs (AMD EPYC).", "phono3py and FourPhonon, phonon Boltzmann transport with three-phonon scattering and randomly sampled four-phonon processes, after a fit of force constants to given forces (32 atoms, 175 three-phonon q-points): 5.2 min on 16 vCPUs (Intel Xeon).", "Together these used 6.6 vCPU-hours."]}}